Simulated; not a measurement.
{"formula": "HgS", "space_group": "P4_2/mnm", "property": "orbital make-up of the electronic states", "method": {"name": "r²SCAN+rVV10, with Löwdin's projections of the states", "program": "our DFT code", "known_error": "In our tests on 61 crystals, our DFT code and VASP agreed within 0.05 eV on a centre and 1 point on a share nine times in ten, but another choice of orbitals often changes a share by 10 to 60% of itself, and typically moves a centre by 0.1 eV, or by 0.3 for an early metal's d and 0.7 for a metal's p."}, "notes": ["Our DFT code projects the states on free atoms' orbitals, made orthogonal by Löwdin's method, and our own script averages over energy, so counts and shares are approximate.", "A shell's centre is the mean energy of the middle 80% of its filled states, over all its element's atoms, and its marks are the means around their 10% and 90% points. Its count includes its share of the bonds, so a formally empty shell has one too.", "Energies are from the Fermi level, and states are counted down to −17 eV. A shell may have gaps between its marks, so its centre is a mean and needn't be a level. Weight in a distant band can pull a mark far out, and the centre too.", "Densities of states are of both spins, and are converged to about 5%, except beside narrow peaks and in dips. Those at the Fermi level are averaged over about 0.1 eV, so beside a steep edge they take in its tail.", "The rest of the states lies in shells that aren't named, such as most elements' outer s, or in no orbital, as between the atoms. Most metals' empty p shells aren't projected on, so their neighbours' counts and shares take in part of that weight.", "These states are calculated without spin–orbit coupling, which would split Hg 5d."], "caution": "The crystal's structure or ground state is in some doubt; see the notes after the results.", "structure": {"cell": {"a": 7.131, "c": 4.223}, "sites": [["Hg", "4f", 0.1873, 0.1873, 0], ["S", "4g", 0.1803, 0.8197, 0]], "relaxed_in": "r²SCAN+rVV10", "starting_structure": "a calculated one from the Alexandria database"}, "values": {"filled_shells": {"Hg 5d": {"electrons_per_atom": 9.9, "centre_eV": -6.5, "lower_mark_eV": -7.1, "upper_mark_eV": -4.8}, "S 3p": {"electrons_per_atom": 5.0, "centre_eV": -2.73, "lower_mark_eV": -6.8, "upper_mark_eV": -0.8}}, "states_at_the_fermi_level_per_eV_per_atom": 0.002, "mean_states_per_eV_per_atom_in_ranges_from_the_fermi_level": {"−1.5 to 0 eV": 0.64, "−0.3 to 0 eV": 0.087, "0 to 0.3 eV": 0.001, "0 to 1.5 eV": 0.017}, "shares_at_the_fermi_level_percent": {"S 3p": 76, "Hg 5d": 16, "the rest": 8}, "states_at_the_fermi_level_per_eV_per_atom_of_its_element": {"Hg 5d": 0.001, "S 3p": 0.003}}, "ground_state": {"method": "r²SCAN+rVV10", "program": "our DFT code", "energy_above_hull_meV_per_atom": 83, "magnetic_order": "none"}, "notes_on_the_results": {"notes": ["Within 1.5 eV of the Fermi level the density of states, per eV and atom and averaged over about 0.1 eV, is highest (1.25) at −1.40 eV. It stays above half of that from −2.12 to −0.73 eV, which reaches beyond those 1.5 eV. Unaveraged, it is under 0.002, as in a gap or a very light band, from about −0.02 to +0.38 eV.", "The remaining notes are on the crystal's structure and ground state.", "The crystal lies 83 meV per atom above another structure of this formula, a measured one (COD 9012082) in space group P3_221.", "The ground state's bands, in r²SCAN+rVV10, touch or overlap only slightly, and that functional can close a real gap."]}, "run_times": {"this_property": ["Our DFT code, r²SCAN+rVV10 single point with density of states (8 atoms, 225 k-points, 1,296-point k-mesh for the density of states): 15 s on 16 vCPUs (AMD EPYC)."]}}